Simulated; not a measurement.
{"formula": "Mn2Rh3Ir2", "space_group": "C2/m", "property": "magnetocrystalline anisotropy and orbital moments", "method": {"name": "r²SCAN with spin–orbit coupling, in the projected form, by second variation, summed by tetrahedra", "program": "dft", "known_error": "On 20 ferromagnetic metals in our tests, given their measured structures and orders, it had the measured easy direction for 16 and the anisotropy constant within a factor of two for 10, but another order can reverse its sign. r²SCAN has no unique form for spins that can tilt. On 60 random magnets with small cells, in the DFT code but with smearing, older PAW data and coarser k-meshes, the spin–orbit part in its multicollinear form, which we trust less, differed from the projected form's by a median of 21%, and had the other sign for 6. In the projected form, second variation came within 10% of self-consistent runs for 56 of the 58 of those that had both."}, "notes": ["In the calculated order, spins are opposed in all of the Mn–Mn pairs at 2.75 Å and in none at 3.77 Å. The real crystal's pattern can be another.", "With so heavy an element, second variation can be a third off a self-consistent result.", "The anisotropy is for 0 K, and includes the dipolar energy. We haven't tested the orbital moments against measurements.", "An element's sites are numbered as they come in the structure.", "The remaining notes are on the crystal's structure and ground state.", "r²SCAN can give a metal moments that are too large, or that the real one lacks, and can choose the wrong order."], "values": {"anisotropy_constant_MJ_per_m3": 3.24, "anisotropy_energy_meV_per_magnetic_atom": 0.98, "easy_axis": "[0.69 0 1]", "hard_axis": "b", "direction_is_clear_of_the_k_point_error": true, "orbital_moments_μB": {"spins along [0.69 0 1]": {"Mn": 0.054, "Rh1": -0.013, "Rh2": 0.015, "Ir": -0.012}, "spins along [3 0 −4]": {"Mn": 0.042, "Rh1": -0.025, "Rh2": 0.006, "Ir": 0.012}}}, "structure": {"cell": {"a": 8.542, "b": 3.77, "c": 6.061, "beta": 98.11}, "sites": [["Mn", "4i", 0.4303, 0, 0.2814], ["Rh", "2a", 0, 0, 0], ["Rh", "4i", 0.2858, 0, 0.8556], ["Ir", "4i", 0.1392, 0, 0.4302]], "relaxed_in": "r²SCAN", "starting_structure": "a calculated one from the Alexandria database"}, "ground_state": {"method": "r²SCAN", "program": "dft", "energy_above_hull_meV_per_atom": 40, "magnetic_order": "antiferromagnetic"}, "notes_on_the_results": {"notes": ["Spin–orbit coupling is added to the collinear state by second variation. In r²SCAN the spin moments within atomic spheres are Mn ±3.62, Rh1 ±0.21, Rh2 ±0.04, Ir ±0.08 μB.", "The easiest direction is [0.69 0 1]. Spins along [3 0 −4] cost 0.98 meV per magnetic atom more, and along b, the hardest, 1.99. The barrier between the first two is K = 3.24 MJ/m³, to within about 0.09 from the k-points and how they are summed.", "In meV per magnetic atom, the energy along [3 0 −4] less that along [0.69 0 1] is made of +1.06 from spin–orbit coupling in second variation with smearing, +0.00 from removing the smearing and −0.08 from the dipolar fields between the atoms (without a sample's shape). Half the change in each element's spin–orbit energy is Mn +0.16, Rh +0.08, Ir +0.65. That splits what two elements cause together equally between them, and would add up to the first part if second order were exact.", "Orbital moments are means over a site's atoms, projected on orthogonalised (Löwdin) atomic orbitals, in second variation, and positive where parallel to the atom's spin.", "The dipolar part is summed over the spin density of the run without spin–orbit coupling. It leaves out each atom's field on itself, taking an atom to be all the points that lie nearest to it.", "In its projected form, r²SCAN sees the spin density only along the direction that is being tested, so a tilt of the spins away from that direction has no exchange field.", "The finest k-mesh has 6,075 points. The directions' energies are summed on it by tetrahedra, which have no smearing but converge more slowly with the k-mesh. The density, the spin and orbital moments and the elements' shares have a Gaussian smearing of 0.1 eV. The PAW data and the cutoff, of 627 eV, are the defaults of the DFT code."]}, "run_times": {"this_property": ["r²SCAN single point (14 atoms, 225 k-points, spin-polarised): 32 s on 8 vCPUs (Intel Xeon).", "NumPy and SciPy, dipolar sum over the spin density: 5 s on 8 vCPUs (Intel Xeon).", "r²SCAN single point with force-theorem magnetic anisotropy, continued from the converged state, 2 runs (14 atoms, 225 k-points, spin-polarised): 9.6 min (1,800-point k-mesh for the non-self-consistent bands) and 21 min (6,075-point k-mesh for the non-self-consistent bands) on 8 vCPUs (Intel Xeon).", "Together these used 4.2 vCPU-hours."]}}